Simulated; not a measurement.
{"formula": "LiNi3Si", "space_group": "Cmcm", "property": "plasma frequency and Fermi velocity", "method": {"name": "r²SCAN", "program": "The DFT code and BoltzTraP2 26.3.1", "known_error": "In our tests on 28 metals, its plasma frequencies missed the measured ones by 13% in the median and were mostly too high, most of all in the magnets Fe and FeSn, at 1.7 and 2.6 times the measured."}, "notes": ["BoltzTraP2 interpolated the bands from 6237 irreducible k-points. The sums over the Fermi surface are at 300 K, without spin–orbit coupling. The plasma frequency is Drude's, unscreened. All electrons are taken to have one mean free path λ, which isn't calculated. Correlations that make electrons heavier are left out."], "structure": {"cell": {"a": 3.793, "b": 14.277, "c": 3.802}, "sites": [["Li", "4c", 0, 0.1508, 0.25], ["Ni", "4c", 0, 0.5559, 0.25], ["Ni", "4c", 0, 0.7503, 0.25], ["Ni", "4c", 0, 0.9437, 0.25], ["Si", "4c", 0, 0.3507, 0.25]], "relaxed_in": "r²SCAN", "starting_structure": "a calculated one from the Alexandria database"}, "values": {"plasma_frequency_eV": 4.54, "rms_fermi_velocity_1e5_m_per_s": 3.52, "resistivity_times_mean_free_path_1e-16_ohm_m2": 10.2, "lowest_plasma_frequency_eV": 4.27, "highest_plasma_frequency_eV": 4.85, "resistivity_times_mean_free_path_along_best_axis_1e-16_ohm_m2": 8.47, "resistivity_times_mean_free_path_along_worst_axis_1e-16_ohm_m2": 12.6}, "ground_state": {"method": "r²SCAN", "program": "dft", "energy_above_hull_meV_per_atom": 27, "magnetic_order": "none"}, "notes_on_the_results": {"notes": ["The plasma frequency is 4.85 eV along c, 4.48 along b and 4.27 along a, with a root mean square of 4.54. On their own k-mesh, these sums have 0.66 states per eV and atom at the Fermi level.", "The resistivity times λ is 8.47 × 10⁻¹⁶ Ω m² along c, 10.4 along a and 12.6 along b, with a harmonic mean of 10.2."]}, "run_times": {"this_property": ["r²SCAN single point with band energies (10 atoms, 450 k-points, bands at 132 k-points): 11 s on 4 vCPUs (AMD EPYC).", "r²SCAN single point with band energies, 14 runs (10 atoms, 450 k-points): from 5 s (bands at 335 k-points) to 43 s (bands at 320 k-points) on 16 vCPUs, summing to 3.5 min.", "BoltzTraP2, band interpolation and Boltzmann transport, 4 runs (10 atoms, 9 bands): from 8 s (132 irreducible k-points) to 31 s (2,290 irreducible k-points) on 4 vCPUs (Intel Xeon), summing to 57 s.", "BoltzTraP2, band interpolation and Boltzmann transport (10 atoms, 9 bands, 6,237 irreducible k-points): 2.7 min on 32 vCPUs (AMD EPYC).", "Together these used 2.5 vCPU-hours."]}}